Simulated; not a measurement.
{"formula": "NaZn5", "space_group": "P6/mmm", "property": "orbital make-up of the electronic states", "method": {"name": "r²SCAN, with Löwdin's projections of the states", "program": "our DFT code", "known_error": "In our tests on 61 crystals, our DFT code and VASP agreed within 0.05 eV on a centre and 1 point on a share nine times in ten, but another choice of orbitals often changes a share by 10 to 60% of itself, and typically moves a centre by 0.1 eV, or by 0.3 for an early metal's d and 0.7 for a metal's p."}, "notes": ["Our DFT code projects the states on free atoms' orbitals, made orthogonal by Löwdin's method, and our own script averages over energy, so counts and shares are approximate.", "A shell's centre is the mean energy of the middle 80% of its filled states, over all its element's atoms, and its marks are the means around their 10% and 90% points. Its count includes its share of the bonds, so a formally empty shell has one too.", "In our tests against measurement (in arXiv:1505.05245 and arXiv:2007.11150), r²SCAN put the d states of Zn and Cd 1.6 to 3.2 eV too high.", "Energies are from the Fermi level, and states are counted down to −17 eV. A shell may have gaps between its marks, so its centre is a mean and needn't be a level. Weight in a distant band can pull a mark far out, and the centre too.", "Densities of states are of both spins, and are converged to about 5%, except beside narrow peaks and in dips. Those at the Fermi level are averaged over about 0.1 eV, so beside a steep edge they take in its tail."], "caution": "Some of these results are doubtful; see the notes after them.", "values": {"filled_shells": {"Zn 3d": {"electrons_per_atom": 10.0, "centre_eV": -7.8, "lower_mark_eV": -8.4, "upper_mark_eV": -7.3}}, "states_at_the_fermi_level_per_eV_per_atom": 0.24, "mean_states_per_eV_per_atom_in_ranges_from_the_fermi_level": {"−1.5 to 0 eV": 0.29, "−0.3 to 0 eV": 0.23, "0 to 0.3 eV": 0.25, "0 to 1.5 eV": 0.25}, "shares_at_the_fermi_level_percent": {"Zn 3d": 2, "the rest": 98}, "states_at_the_fermi_level_per_eV_per_atom_of_its_element": {"Zn 3d": 0.005}}, "structure": {"cell": {"a": 5.224, "c": 4.222}, "sites": [["Na", "1a", 0, 0, 0], ["Zn", "2c", "1/3", "2/3", 0], ["Zn", "3g", 0.5, 0, 0.5]], "relaxed_in": "r²SCAN", "starting_structure": "a calculated one from the Open Quantum Materials Database"}, "ground_state": {"method": "r²SCAN", "program": "our DFT code", "energy_above_hull_meV_per_atom": 33, "magnetic_order": "none"}, "notes_on_the_results": {"notes": ["Within 1.5 eV of the Fermi level the density of states, per eV and atom and averaged over about 0.1 eV, is highest (0.35) at −1.05 eV. Within 1.5 eV of the Fermi level it is lowest (0.21) at +1.40 eV.", "The rest of the states lies in shells that aren't named, such as most elements' outer s, or in no orbital, as between the atoms. At the Fermi level it is so large that the named shells are a poor description. Most metals' empty p shells aren't projected on, so their neighbours' counts and shares take in part of that weight."]}, "run_times": {"this_property": ["Our DFT code, r²SCAN single point with density of states (6 atoms, 576 k-points, 3,600-point k-mesh for the density of states): 27 s on 4 vCPUs (Intel Xeon)."]}}